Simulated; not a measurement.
{"formula": "SrCaMgAsP", "space_group": "Cmc2_1", "property": "quasiparticle band gap", "method": {"name": "G₀W₀ from r²SCAN, without phonons or spin–orbit coupling, but for the values that name the coupling", "program": "dft", "known_error": "In our tests on 44 semiconductors without heavy atoms, none an oxide, G₀W₀ from r²SCAN missed the measured band gap by 0.15 eV on average, and was more often too wide."}, "notes": ["For the gap with spin–orbit coupling, each band edge is moved as the coupling moves it in r²SCAN.", "The DFT code gives the quasiparticle levels, and our own scripts extrapolate them in plane waves and k-points and interpolate them onto a denser mesh of k-points.", "Coordinates of k are in the reciprocal axes of the conventional cell."], "values": {"band_gap_eV": 2.25, "gap_type": "indirect", "valence_top_at": "Γ", "conduction_bottom_at": "zone-boundary point k = (0, 1, 0)", "least_direct_gap_eV": 2.46, "least_direct_gap_at": "zone-boundary point k = (0, 1, 0)", "numerical_error_eV": 0.06, "quasiparticle_weight_at_valence_top": 0.76, "quasiparticle_weight_at_conduction_bottom": 0.79, "gap_between_the_same_states_in_r²SCAN_eV": 1.49, "gap_between_the_same_states_with_bare_exchange_eV": 6.8, "band_gap_with_spin_orbit_eV": 2.22, "least_direct_gap_with_spin_orbit_eV": 2.44}, "structure": {"cell": {"a": 4.305, "b": 16.632, "c": 7.163}, "sites": [["Sr", "4a", 0, 0.2038, 0], ["Ca", "4a", 0, 0.0328, 0.3295], ["Mg", "4a", 0, 0.4041, 0.1667], ["As", "4a", 0, 0.4405, 0.5368], ["P", "4a", 0, 0.168, 0.5753]], "relaxed_in": "r²SCAN+rVV10", "starting_structure": "a calculated one from the Open Quantum Materials Database"}, "ground_state": {"method": "r²SCAN+rVV10", "program": "dft", "energy_above_hull_meV_per_atom": 1, "band_gap_eV": 1.47, "magnetic_order": "none"}, "notes_on_the_results": {"notes": ["G₀W₀ starts from r²SCAN without rVV10, whose gap on this structure is 1.49 eV.", "On 80 k-points, with the screening and the empty bands cut off at 100 eV, G₀W₀'s gap is an unconverged 2.13 eV. Extrapolating the mesh, from 36 and 80 points, changes that by 0.00 eV. Extrapolating the basis, by runs with harder PAW files and cutoffs of up to 260 eV on a coarser mesh, and by a remainder that is fitted to higher cutoffs in small cells, changes it by +0.12 eV. The numerical error is about ±0.06 eV, mostly from the basis."]}, "run_times": {"this_property": ["G₀W₀@r²SCAN quasiparticle energies with their ground state, 2 runs (10 atoms): 38 s (36 k-points, 632 bands, 100 eV screening cutoff) and 43 s (4 k-points, 2,491 bands, 260 eV screening cutoff) on 16 vCPUs (AMD EPYC).", "G₀W₀@r²SCAN quasiparticle energies with their ground state (10 atoms, 80 k-points, 632 bands, 100 eV screening cutoff): 56 s on 60 vCPUs (Intel Xeon).", "G₀W₀@r²SCAN quasiparticle energies with their ground state, 3 runs (10 atoms, 4 k-points): from 14 s (632 bands, 100 eV screening cutoff) to 37 s (1,284 bands, 165 eV screening cutoff) on 4 vCPUs (AMD EPYC), summing to 70 s.", "r²SCAN+rVV10 single point with band energies, 2 runs (10 atoms, 48 k-points): 15 s (bands at 1 k-point) and 20 s (bands at 29 k-points) on 4 vCPUs (AMD EPYC).", "r²SCAN single point, 2 runs (10 atoms): 16 s (48 k-points) and 21 s (162 k-points) on 4 vCPUs (AMD EPYC).", "r²SCAN single point with band energies, 2 runs (10 atoms, 48 k-points): 20 s (bands at 8 k-points) and 29 s (bands at 67 k-points) on 4 vCPUs (AMD EPYC).", "r²SCAN+SOC single point with band energies (10 atoms, 48 k-points, with a search for the band edges over many further k-points): 19 s on 16 vCPUs (AMD EPYC).", "r²SCAN single point with band energies (10 atoms, 48 k-points, bands at 1 k-point): 9 s on 4 vCPUs (AMD EPYC).", "Together these used 96 vCPU-minutes."]}}